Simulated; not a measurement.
{"formula": "Mg6Ni16Si7", "space_group": "Fm-3m", "property": "Raman spectrum", "method": {"name": "harmonic modes at Γ, from force constants by perturbation theory in r²SCAN", "program": "The DFT code, with our own scripts for the modes and their symmetries", "known_error": "In our tests on 8 metals, half of 23 measured Raman lines were met within 2.1%, but three were 13 to 15% off."}, "notes": ["The lines' areas aren't calculated.", "The k-points can move a metal's low modes far: in our tests a denser mesh raised one by half in one metal, and made a large imaginary one real in another."], "caution": "Some of these results are doubtful; see the notes after them.", "structure": {"cell": {"a": 11.206}, "sites": [["Mg", "24e", 0.2951, 0, 0], ["Ni", "32f", 0.118, 0.118, 0.118], ["Ni", "32f", 0.3314, 0.3314, 0.3314], ["Si", "4a", 0, 0, 0], ["Si", "24d", 0, 0.25, 0.25]], "relaxed_in": "r²SCAN", "starting_structure": "a calculated one from the Materials Project"}, "values": {"lines_allowed_by_symmetry": 11, "strongest_line_cm-1": null, "strongest_line_percent_of_area": null, "strongest_line_efficiency_1e-9_per_cm_per_sr": null, "total_efficiency_1e-9_per_cm_per_sr": null, "lines": [{"frequency_cm-1": 136, "symmetry": "T2g", "kinetic_energy_and_motion": "Ni 95%"}, {"frequency_cm-1": 137, "symmetry": "Eg", "kinetic_energy_and_motion": "Ni 68%, Mg 32%"}, {"frequency_cm-1": 176, "symmetry": "T2g", "kinetic_energy_and_motion": "Ni 100%"}, {"frequency_cm-1": 202, "symmetry": "T2g", "kinetic_energy_and_motion": "Ni 99%"}, {"frequency_cm-1": 214, "symmetry": "A1g", "kinetic_energy_and_motion": "Ni 78%, Mg 22%"}, {"frequency_cm-1": 216, "symmetry": "Eg", "kinetic_energy_and_motion": "Mg 63%, Ni 37%"}, {"frequency_cm-1": 238, "symmetry": "A1g", "kinetic_energy_and_motion": "Mg 72%, Ni 28%"}, {"frequency_cm-1": 264, "symmetry": "Eg", "kinetic_energy_and_motion": "Ni 95%"}, {"frequency_cm-1": 267, "symmetry": "T2g", "kinetic_energy_and_motion": "Ni 91%"}, {"frequency_cm-1": 272, "symmetry": "A1g", "kinetic_energy_and_motion": "Ni 94%"}, {"frequency_cm-1": 292, "symmetry": "T2g", "kinetic_energy_and_motion": "Mg 85%, Ni 15%"}], "optical_modes_by_where_symmetry_allows_them": {"Raman": "3A1g + 3Eg + 5T2g", "infrared": "9T1u", "neither Raman nor infrared": "3A2u + 3Eu + 3T1g + 5T2u"}}, "ground_state": {"method": "r²SCAN", "program": "dft", "energy_above_hull_meV_per_atom": 0, "magnetic_order": "none"}, "notes_on_the_results": {"notes": ["In r²SCAN the crystal has no gap, so any laser would be in resonance.", "A separate calculation of its harmonic spectrum, by frozen waves, found no imaginary mode at its own wavevectors."]}, "run_times": {"this_property": ["r²SCAN DFPT Γ-point phonons with their ground state (29 atoms, 7×7×7 k-mesh): 3.4 h on 16 vCPUs (AMD EPYC)."]}}